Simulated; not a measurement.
{"formula": "MgGeSb2", "space_group": "I-42d", "property": "point defect", "of": {"defect": "Sb vacancy"}, "method": {"name": "HSE06 supercell at one k-point, with the atoms held where r²SCAN+rVV10 left them after a search in PBEsol, and corrected for its size", "program": "VASP 6.6.1, with our DFT code for the band gap and the permittivities, our DFT code for the step to the valence-band top, and pydefect 0.10.1 for the correction", "known_error": "Seven anion vacancies' levels were 0.5 eV from measured ones on average. Any check of this hybrid's levels against measurement, here or in the notes, used r²SCAN's step from the supercell's highest filled level to the valence-band top. None was repeated with the hybrid's own step, which is used here. That step is calculated in our DFT code, and is taken to be the same in VASP."}, "notes": ["Charges from +3 to −3 were calculated, in a supercell of 48 atoms whose images lie 11.8 Å apart. There, at one mean-value k-point, away from Γ, VASP relaxed 21 defect structures with PBEsol, and then, with r²SCAN+rVV10, the best at each charge that the defect held. A relaxation stops, often at its first step in the second functional, once it is predicted to gain under 4 meV more in the first or 8 meV in the second, and that gain is counted. One that runs out of steps may have up to 50 meV left. The size correction (after Kumagai and Oba) uses a static permittivity of 14.1 to 14.9 by axis.", "Only the nearest neighbours are listed, so longer bonds may be left out.", "The remaining notes are on the crystal's structure and ground state.", "Without spin–orbit coupling, a narrow gap in r²SCAN+rVV10 of a compound of Sb, Te, Hg or Tl can be too wide as well as too narrow.", "With spin–orbit coupling a gap in r²SCAN+rVV10 is usually too narrow, so it needn't be nearer the real one than the gap without."], "caution": "Some of these results are doubtful; see the notes after them.", "structure": {"cell": {"a": 6.41, "c": 12.089}, "sites": [["Mg", "4a", 0, 0, 0], ["Ge", "4b", 0, 0, 0.5], ["Sb", "8d", 0.2717, 0.25, 0.125]], "relaxed_in": "r²SCAN+rVV10", "starting_structure": "a calculated one from the Alexandria database"}, "values": {"host_band_gap_eV": 1.0, "stable_charges": [0, -1], "transition_levels": [{"charges": "0/-1", "above_valence_band_eV": null, "below_conduction_band_eV": null}]}, "ground_state": {"method": "r²SCAN+rVV10", "program": "our DFT code", "energy_above_hull_meV_per_atom": 94, "magnetic_order": "none"}, "notes_on_the_results": {"notes": ["VASP then ran HSE06 on five of the defect's structures and on the perfect cell, with the atoms held. Those are the states that were stable in r²SCAN or might become so, and the hybrid hasn't tested any other charge. The valence-band top is the perfect cell's highest level, moved by HSE06's own step from its k-point to the true top, and the gap of 1.0 eV is HSE06's by our DFT code. These values leave out spin–orbit coupling, which narrows the ground state's gap by 0.16 eV. The step from the perfect cell's highest filled level to the valence-band top is 0.39 eV, by two HSE06 runs in our DFT code on r²SCAN+rVV10's structures: the perfect supercell at its one k-point, and the crystal's own cell on a k-mesh. Having only one k-point shifts that level, usually downwards through the exact exchange, and counting the step from it cancels that error.", "A carrier is widely spread in the hybrid. In so small a cell its exchange with itself and the size correction then make its level too deep, so that isn't settled. In our tests such acceptors came out 0.15 to 0.35 eV deeper than measured.", "As the Fermi level rises through the gap, the defect's charge goes from 0 to −1. (0/−1) isn't settled, and came out 0.08 eV above the valence-band top and 0.92 eV below the conduction-band bottom. No positive state was found to be stable in the gap (though the crossing (+1/0) lies only 0.16 eV inside the valence band).", "Counting from the valence-band top, the study from r²SCAN+rVV10's energies, in the same gap, has (0/−1) shallow, about 0.018 eV from the valence-band top by a hydrogen-like model; (−1/−2) at 0.97 eV. Not all of that study's levels are settled.", "At a charge of 0, with one unpaired electron and 56% of the atoms' spin on four Sb and two Ge, one Mg atom nearby moves 1.3 Å towards the site, and then has 2 Ge at 2.97 to 3.04 Å and 3 Sb at 2.98 to 3.39 Å. At a charge of −1, one Mg atom nearby moves 1.4 Å towards the site, and then has 2 Ge at 2.89 to 3.00 Å and 3 Sb at 2.99 to 3.50 Å.", "At a charge of 0 a carrier has a wide orbital, which in so small a cell gains up to 0.09 eV too much by exchange with itself, so it may be bound that much less."]}, "run_times": {"this_property": ["Our DFT code, r²SCAN single point, 2 runs (8 atoms): 8 s (36 k-points) and 11 s (147 k-points) on 4 vCPUs (AMD EPYC).", "Our DFT code, r²SCAN single point with band energies, 2 runs (8 atoms, 5×5×5 k-mesh): 9 s (bands at 7 k-points) and 21 s (bands at 61 k-points) on 4 vCPUs (AMD EPYC).", "Our DFT code, HSE06 single point with band energies (8 atoms, 75 k-points, bands at 3 k-points): 64 s on 16 vCPUs (AMD EPYC).", "Our DFT code, r²SCAN single point with band energies (8 atoms, 75 k-points, bands at 4 k-points): 7 s on 4 vCPUs (AMD EPYC).", "Our DFT code, r²SCAN DFPT Γ-point phonons, permittivity and Born charges with their ground state (8 atoms, 147 k-points, further k-points of its own for the field's response): 59 s on 16 vCPUs (AMD EPYC).", "pydefect, finite-size charge corrections, 28 runs: 2 to 3 s each on 4 vCPUs, summing to 72 s.", "Our DFT code, HSE06 single point of the perfect supercell for the step to the valence-band top (48 atoms, 1 k-point): 10 s on 16 vCPUs (Intel Xeon).", "Our DFT code, HSE06 single point with band edges for the step to the valence-band top (8 atoms, 100 k-points): 11 s on 16 vCPUs (Intel Xeon).", "Its runs, timed or not, include those on the perfect crystal, and the semilocal search for the defect's structures."]}}